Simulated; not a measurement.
{"formula": "La5In2Ge", "space_group": "Pbam", "property": "magnetic ground state among collinear orders", "method": {"name": "r²SCAN", "program": "dft", "known_error": "On metals with no moment on V to Ni or in an f shell in our tests, it told rightly whether a magnet has a net moment or is an antiferromagnet in 4 of 7, gave moments to 7 of 18 that have no magnetic order, and made weak magnets' moments several times too large. Its competing phases and elements may have used any of our builds. Put on one zero, their energies agreed within 0.13 meV per atom in nine of ten, but about one magnetic run in fifty ended in another state."}, "structure": {"cell": {"a": 7.004, "b": 13.509, "c": 5.381}, "sites": [["La", "2a", 0, 0, 0], ["La", "4g", 0.1441, 0.2834, 0], ["La", "4h", 0.1469, 0.586, 0.5], ["In", "4h", 0.1027, 0.8445, 0.5], ["Ge", "2c", 0, 0.5, 0]], "relaxed_in": "r²SCAN", "starting_structure": "a calculated one from the Alexandria database"}, "values": {"magnetic_order": "none", "kind_of_order_is_decided_in_this_method": true, "net_moment_μB_per_formula_unit": 0.0}, "ground_state": {"method": "r²SCAN", "program": "dft", "energy_above_hull_meV_per_atom": 44}, "notes_on_the_results": {"notes": ["No lower state came from starting with parallel or opposed spins. The first, coarse run had moments, which died in the relaxation."]}}